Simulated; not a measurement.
{"formula": "K2Na(CO3)(HCO3)·2H2O", "space_group": "Pnma", "property": "lattice thermal conductivity", "of": {"temperature_K": 600}, "method": {"name": "the phonons' Boltzmann equation with three-phonon, four-phonon and isotope scattering, and wave-like tunnelling between branches, on forces from r²SCAN+rVV10", "program": "The DFT code, phono3py 4.13 and FourPhonon 1.3, with our own scripts for the force constants", "known_error": "In our tests near 300 K, some in PBEsol, crystals that were too anharmonic for this method or had imaginary modes came out at 0.3 to 4 times the measured value."}, "notes": ["The crystal is taken as perfectly ordered, and any mixing of its elements on one kind of site, as in a solid solution, would usually lower the conductivity, and greatly if their masses differ widely.", "An element's sites are numbered in the order in which the structure lists them.", "Wavevectors q are in the reciprocal axes of the conventional cell.", "The remaining notes are on the crystal's structure and ground state.", "The gap in r²SCAN+rVV10 is typically 20 to 30% too narrow, by our tests."], "caution": "Some of these results are doubtful; see the notes after them.", "values": {"conductivity_W_per_m_K": null}, "structure": {"cell": {"a": 9.144, "b": 7.772, "c": 11.396}, "sites": [["K", "8d", 0.1984, 0.0115, 0.1174], ["Na", "4c", 0.4667, 0.25, 0.8376], ["H", "4c", 0.4983, 0.25, 0.5346], ["H", "8d", 0.0388, 0.622, 0.703], ["H", "8d", 0.0966, 0.113, 0.3804], ["C", "4c", 0.1668, 0.25, 0.8572], ["C", "4c", 0.3415, 0.25, 0.3748], ["O", "4c", 0.0202, 0.25, 0.8739], ["O", "4c", 0.2085, 0.25, 0.7517], ["O", "4c", 0.234, 0.25, 0.4476], ["O", "4c", 0.249, 0.25, 0.9458], ["O", "4c", 0.32, 0.25, 0.2633], ["O", "4c", 0.4751, 0.25, 0.4127], ["O", "8d", 0.0241, 0.0414, 0.34]], "relaxed_in": "r²SCAN+rVV10", "starting_structure": "a calculated one from the Materials Project"}, "ground_state": {"method": "r²SCAN+rVV10", "program": "dft", "energy_above_hull_meV_per_atom": 2, "magnetic_order": "none"}, "notes_on_the_results": {"notes": ["The conductivity isn't settled, since at 600 K the calculated widths of its phonons are on average 57.7% of their frequencies, counting none as over 100%, and we trust this perturbation theory only up to 8%. Without four-phonon scattering, whose calculated rates are unsure once they are so high, the mean width would be 10.9%. The fitted force constants give no imaginary phonon.", "The solution itself came to 1.60 W/(m K), as a mean over directions. That and the figures below may be far off, and count as no values. In our tests, crystals that were too anharmonic mostly came out at 0.4 to 0.9 times their measured conductivities, but CuI at 4 times. The force constants were fitted to the forces in 36 randomly displaced supercells, with Born charges found by perturbation theory with r²SCAN.", "By direction, the solution came to 1.95 W/(m K) along a, 1.03 along b and 1.80 along c.", "The heat capacity is 2.75 MJ/(m³ K). In displacements as large as classical thermal motion's, the cubic forces are 23% of the harmonic ones. The strongest bonds set that figure, which says little of a loosely held atom. Over all the modes, most of which carry little heat, the phonons' widths are on average 57.7% of their frequencies, and would be 10.9% without four-phonon scattering. Four-phonon collisions make 59% of the scattering of those that carry the heat.", "Half of the heat is carried by phonons below 56 cm⁻¹, and nine tenths below 303, in a spectrum that reaches 3491 and whose widest gap runs from 2194 to 3350. Half is carried by free paths of over 0.22 nm, in modes that hold 1.2% of the heat capacity. Half is carried by phonons that are faster than 1.9 km/s, and half by those that live longer than 0.14 ps. These medians follow whichever modes still carry the heat, so more scattering can raise them.", "By frequency, in steps of 200 cm⁻¹ from zero, the shares of the heat are 73, 21, 0, 0, 0, 0 and 2%, with 3% above 1400. By branch, counted from the lowest at each wavevector, the first 6 carry 9, 20, 18, 2, 3 and 0%, and the other 210 together 48%.", "These are the 8 modes with the largest shares of the heat on this mesh of 45 wavevectors, each with its number of equivalent wavevectors, its frequency, speed and lifetime, and their joint share: branch 2 at q = (1/3, 0, 0), ×2, 30 cm⁻¹, 2.6 km/s, 1.2 ps, 13.0%; branch 3 at q = (0, 1/5, 0), ×2, 42 cm⁻¹, 4.0 km/s, 0.84 ps, 13.0%; branch 1 at q = (1/3, 1/5, 0), ×4, 34 cm⁻¹, 2.6 km/s, 0.20 ps, 3.1%; branch 2 at q = (0, 0, 1/3), ×2, 24 cm⁻¹, 2.0 km/s, 0.47 ps, 2.3%; branch 3 at q = (1/3, 1/5, 1/3), ×8, 49 cm⁻¹, 1.9 km/s, 0.18 ps, 2.0%; branch 1 at q = (0, 2/5, 0), ×2, 34 cm⁻¹, 2.2 km/s, 0.46 ps, 1.7%; branch 3 at q = (0, 1/5, 1/3), ×4, 45 cm⁻¹, 2.0 km/s, 0.28 ps, 1.6%; branch 97 at q = (1/3, 1/5, 1/3), ×8, 300 cm⁻¹, 1.9 km/s, 0.13 ps, 1.3%. The modes nearest Γ also stand for the longer waves that the mesh misses, so their shares, and those of the lowest frequencies, depend on the mesh. The four-phonon rates are sampled at random, so the lifetime and share of a mode that is scattered mostly that way can be far off.", "It would be 9% higher without four-phonon scattering, the same with one isotope of each element, and the same by relaxation times, which treat every collision as resisting the flow. Tunnelling between modes gives 98% of it, or 1.6 W/(m K), which is left out of the shares of the heat above. In grains of 100 nm, whose walls scatter every phonon, it is 1.59 W/(m K), or 99% as much. That includes 1.6 W/(m K) of tunnelling, which was calculated again with the walls' scattering added to the modes' widths. Of the heat in those grains, tunnelling aside, half is carried below 57 cm⁻¹ and nine tenths below 303, and the lowest three branches carry 47%. With tunnelling, the conductivity within such a grain is 1.95 W/(m K) along a, 1.03 along b and 1.80 along c. Tunnelling isn't calculated again for the mean values without four-phonon scattering and with one isotope of each element, but is held at 1.6 W/(m K).", "By the fitted force constants, the lowest optical mode at Γ is 45 cm⁻¹, moving the atoms mostly along b, with 57% of its kinetic energy on O (20% on O6 and 11% on O1) and 29% on K; and the lowest mode of the waves that double the cell, at q = (0, 0, 1/2), is 27 cm⁻¹, moving the atoms mostly along b, with 52% of its kinetic energy on O (12% on O7) and 30% on K. Under 40 cm⁻¹ the fit can be off by tens of cm⁻¹, and can hide a weak instability. A mode can be low because its atoms are heavy, so these shares needn't show which atom is held most loosely.", "At 600 K its phonons are strongly damped. Heat then also shifts their frequencies, which is left out, and can change the value by a third or more. The widths and the four-phonon share may be too high, and the conductivity too low, since the crystal has stiff bonds, with phonons up to 3491 cm⁻¹, and where such bonds swing, as in a molecular ion, this method can overstate four-phonon scattering. Hydrogen's zero-point motion is large, and its effect on the force constants is left out. In our test, r²SCAN gave LiH 1.5 times its measured conductivity, and NaH 3 times a pressed pellet's.", "A separate calculation of its harmonic spectrum, by frozen waves, found no imaginary mode at its own wavevectors."]}, "run_times": {"this_property": ["Drawing of randomly displaced supercells: 9 s on 4 vCPUs (AMD EPYC).", "r²SCAN+rVV10 single point, 40 runs: from 11 s (216 atoms, 2 k-points) to 67 s (360 atoms, 1 k-point) on 16 vCPUs, summing to 22 min.", "r²SCAN DFPT permittivity and Born charges with their ground state (72 atoms, 18 k-points, further k-points of its own for the field's response): 60 s on 16 vCPUs (Intel Xeon).", "phono3py and FourPhonon, phonon Boltzmann transport with three-phonon scattering and randomly sampled four-phonon processes, after a fit of force constants to given forces (72 atoms, 45 three-phonon q-points): 24 min on 16 vCPUs (AMD EPYC).", "Together these used 13 vCPU-hours."]}}